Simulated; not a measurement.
{"formula": "Y4MnSe7", "space_group": "Cm", "property": "electronic permittivity and Born charges", "method": {"name": "HSE06 perturbation theory, with the ions held, on the structure from r²SCAN+rVV10, in its magnetic order and averaged over that order's domains", "program": "dft", "known_error": "In our tests of HSE06 on 15 magnetic insulators, beside four in which it gave no value or didn't finish, the electronic permittivity was typically 6% from the measured one, and no crystal's mean error was much over 10%, except in two compounds of Eu, whose values were 20 and 51% too high."}, "notes": ["The indices and the reflectance, at normal incidence, hold well below the gap and above the vibrations, and the polarisability is by Clausius and Mossotti's relation. A single permittivity is a mean over directions, and the single index and the reflectance follow from the mean electronic permittivity. The principal indices are listed lowest first, and the birefringence is their spread.", "Tensors have x along a and y in the plane of a and b, and a Born tensor is that of the atom at its site's listed position, with a row for each direction of the field. An element's sites are numbered in the structure's order.", "The structure's stability wasn't tested in HSE06.", "The remaining notes are on the crystal's structure and ground state.", "Without a U, the gap in r²SCAN+rVV10 of a compound with moments on an open d shell can be several times too narrow.", "r²SCAN+rVV10 can choose the wrong magnetic order, or give one to a crystal that really has none."], "caution": "Some of these results are doubtful; see the notes after them.", "values": {"electronic_permittivity": 7.32, "refractive_index": 2.71, "principal_refractive_indices": [2.666, 2.709, 2.742], "birefringence": 0.077, "reflectance_below_the_gap": 0.212, "electronic_polarisability_Å3_per_formula_unit": 48.1, "electronic_permittivity_tensor": [[7.27, 0, -0.1], [0, 7.52, 0], [-0.1, 0, 7.17]], "born_charges_e": [{"site": "Y1", "mean": 3.92, "tensor": [[4.28, 0, -0.74], [0, 4.03, 0], [-0.37, 0, 3.46]]}, {"site": "Y2", "mean": 3.87, "tensor": [[3.82, 0, 0.24], [0, 4.13, 0], [-0.03, 0, 3.65]]}, {"site": "Y3", "mean": 3.92, "tensor": [[3.61, 0, -0.07], [0, 4.41, 0], [-0.04, 0, 3.73]]}, {"site": "Y4", "mean": 3.85, "tensor": [[3.5, 0, -0.02], [0, 4.38, 0], [-0.12, 0, 3.67]]}, {"site": "Mn", "mean": 2.74, "tensor": [[3.01, 0, 0.13], [0, 2.77, 0], [0.14, 0, 2.44]]}, {"site": "Se1", "mean": -2.48, "tensor": [[-2.6, 0, 0.17], [0, -2.23, 0], [0.22, 0, -2.61]]}, {"site": "Se2", "mean": -2.61, "tensor": [[-2.48, 0, 0.45], [0, -2.83, 0], [0.45, 0, -2.54]]}, {"site": "Se3", "mean": -2.56, "tensor": [[-2.59, 0, -0.37], [0, -2.99, 0], [-0.6, 0, -2.08]]}, {"site": "Se4", "mean": -2.74, "tensor": [[-2.78, 0, 0.33], [0, -3.31, 0], [0.48, 0, -2.14]]}, {"site": "Se5", "mean": -2.63, "tensor": [[-2.62, 0, -0.48], [0, -3.18, 0], [-0.71, 0, -2.1]]}, {"site": "Se6", "mean": -2.65, "tensor": [[-2.49, 0, 0.58], [0, -2.96, 0], [0.75, 0, -2.51]]}, {"site": "Se7", "mean": -2.61, "tensor": [[-2.66, 0, -0.22], [0, -2.21, 0], [-0.16, 0, -2.96]]}]}, "structure": {"cell": {"a": 13.043, "b": 3.947, "c": 11.974, "beta": 105.32}, "sites": [["Y", "2a", 0, 0, 0], ["Y", "2a", 0.121, 0, 0.4387], ["Y", "2a", 0.307, 0, 0.2], ["Y", "2a", 0.6928, 0, 0.794], ["Mn", "2a", 0.8901, 0, 0.5827], ["Se", "2a", 0.0354, 0, 0.7819], ["Se", "2a", 0.2757, 0, 0.6528], ["Se", "2a", 0.3383, 0, 0.9529], ["Se", "2a", 0.5096, 0, 0.5215], ["Se", "2a", 0.6612, 0, 0.0563], ["Se", "2a", 0.7516, 0, 0.3659], ["Se", "2a", 0.967, 0, 0.2224]], "relaxed_in": "r²SCAN+rVV10", "starting_structure": "a guess, made by putting other elements into another crystal's structure, and relaxing or resizing it with learned potentials"}, "ground_state": {"method": "r²SCAN+rVV10", "program": "dft", "energy_above_hull_meV_per_atom": 22, "magnetic_order": "antiferromagnetic"}, "notes_on_the_results": {"notes": ["Where the gap without exact exchange is narrow or closed, as it is here, HSE06's electronic permittivity can be far off."]}, "run_times": {"this_property": ["HSE06 single point (24 atoms, 18 k-points, spin-polarised): 91 s on 16 vCPUs (AMD EPYC).", "HSE06 DFPT permittivity and Born charges with their ground state (24 atoms, 18 k-points, further k-points of its own for the field's response, spin-polarised): 5.1 h on 32 vCPUs (Intel Xeon).", "Together these used 163 vCPU-hours."]}}